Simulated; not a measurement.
{"formula": "Sm3Rh", "space_group": "Pnma", "property": "magnetic moments under pressure", "method": {"name": "r²SCAN, from cells of slightly less and more volume with the shape and atoms relaxed, at 0 K", "program": "our DFT code", "known_error": "In our tests of r²SCAN on three strongly magnetic metals, the net moment's fall with pressure was within 12% of the measured one in two of them, but three times too small in YFe₂, and in 29 crystals whose d ln m/d ln V was 1 or more, another meta-GGA found no magnetic order in half, and typically differed by a factor of two in the rest; none of those tests used our PAW files with 4f in the core."}, "notes": ["The remaining notes are on the crystal's structure and ground state.", "Sm is calculated as trivalent, with its 4f electrons held in the core, so their moment and levels are left out. Its PAW file is pslibrary's, regenerated with an added f projector that was set by agreement with VASP."], "caution": "The crystal's structure or ground state is in some doubt; see the notes after the results.", "values": {"log_moment_slope_with_log_volume": 4.07, "hydrostatic_bulk_modulus_GPa": 49.7}, "structure": {"cell": {"a": 7.224, "b": 9.826, "c": 6.421}, "sites": [["Sm", "4c", 0.0381, 0.25, 0.1435], ["Sm", "8d", 0.172, 0.0661, 0.6735], ["Rh", "4c", 0.3788, 0.25, 0.9376]], "relaxed_in": "r²SCAN", "starting_structure": "a calculated one from the Materials Project"}, "ground_state": {"method": "r²SCAN", "program": "our DFT code", "energy_above_hull_meV_per_atom": 0, "magnetic_order_without_4f_moments": "ferromagnetic", "kind_of_order_is_decided_in_this_method": false}, "notes_on_the_results": {"notes": ["With 2% less and more volume (steps of 0.02 in ln V), and the shape and atoms relaxed, in the same magnetic order, the pressure changes by +1.02 and −0.96 GPa, which is a bulk modulus of 49.7 GPa. Each 1% of volume changes a by 0.22%, b by 0.42% and c by 0.36%.", "The integral of the spin density's size, which is 0.20 μB per atom, changes by −9.09% when squeezed and by +7.20% when stretched, so d ln m/d ln V is 4.07. The net moment changes by −0.038 and +0.030 μB per formula unit.", "The remaining notes are on the crystal's structure and ground state.", "The magnetic order is undecided, since the lowest states are too close to rank with confidence. DFT often gives a metal weak moments, outside its 4f shells, that the real one lacks, so this one's may not be real. In the real crystal, ordered 4f spins can induce such weak moments, and set their order."]}, "run_times": {"this_property": ["Our DFT code, r²SCAN relaxation in a fixed cell, 6 runs (16 atoms, 200 k-points, spin-polarised): from 3.2 min to 6.4 min (both of those: 3 steps) on 16 vCPUs (Intel Xeon), summing to 28 min."]}}